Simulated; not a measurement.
{"formula": "Pd2Zn", "space_group": "P2/m", "property": "optical response and colour of a metal", "method": {"name": "r²SCAN", "program": "dft", "known_error": "In our tests on 21 metals, its reflectance near 633 nm missed the measured one by 4 percentage points in the median, but by 19 to 28 in copper, TiN and AuAl₂, and in an earlier test by 38 in VN."}, "notes": ["The spectrum is that of independent particles, without local fields or spin–orbit coupling. The free electrons' damping isn't calculated, but taken as 0.1 eV. The transitions between bands are smeared by 0.1 eV, and their lifetimes, which would smooth peaks and dips, are left out.", "A reflectance is a flat surface's at normal incidence, and the colour is that of its mirror reflection in daylight. They and ε are means over polarisations. The film is free-standing and has that mean ε, and the sunlight is AM1.5G. The sphere is far smaller than the wavelength, and a value for a range is a mean over photon energy.", "The lowest plasmon is taken as the first energy at which ε₁ rises through zero with an ε₂ under 2, or under 5 if that zero is sharp."], "caution": "The crystal's structure or ground state is in some doubt; see the notes after the results.", "structure": {"cell": {"a": 4.539, "b": 2.867, "c": 6.667, "beta": 98.83}, "sites": [["Pd", "1a", 0, 0, 0], ["Pd", "1e", 0.5, 0.5, 0], ["Pd", "2m", 0.2845, 0, 0.6456], ["Zn", "2n", 0.2068, 0.5, 0.3184]], "relaxed_in": "r²SCAN", "starting_structure": "a calculated one from the Open Quantum Materials Database"}, "values": {"unscreened_plasma_energy_of_free_electrons_eV": 5.52, "least_unscreened_plasma_energy_over_polarisations_eV": 4.74, "polarisation_of_plasmon_and_onset": "in the direction in which the crystal conducts best", "lowest_plasmon_eV": null, "interband_onset_eV": null, "reflectance_percent": {"450 nm": 56, "550 nm": 61, "633 nm": 64, "650 nm": 65}, "permittivity_at_633_nm": {"ε1": -9.7, "ε2": 19}, "interband_ε2": {"0.5 eV": 71, "0.75 eV": 46, "1 eV": 31, "1.25 eV": 27, "1.5 eV": 24, "2 eV": 17, "3 eV": 10, "5 eV": 5.5}, "plasmonic_quality_−ε1/ε2_at_633_nm": 0.52, "colour_CIELAB": {"L*": 82, "a*": 1, "b*": 5, "C*": 5}, "sunlight_absorbed_by_an_opaque_piece_percent": 34, "daylight_through_a_10_nm_film_percent": 27, "width_of_hyperbolic_range_eV": 0.0, "absorption_of_a_small_sphere_in_water_um2_per_um3": {"400 to 700 nm": 20, "700 to 1350 nm": 4.7}, "mean_interband_ε2_from_800_to_2500_nm": 37}, "ground_state": {"method": "r²SCAN", "program": "dft", "energy_above_hull_meV_per_atom": 27, "magnetic_order": "none"}, "notes_on_the_results": {"notes": ["The free electrons' plasma energy is 5.52 eV (6.2 along b, 5.5 at 39° from a and 4.7 at 30° from c). The plasmon is given for light polarised in the direction in which the crystal conducts best. That polarisation's ε₁ first rises through zero at 4.71 eV, but with an ε₂ of 4.7 that is too damped to count as a plasmon. With such a loss a zero counts only if its width is under a fifth of its energy, and this one's width is 2.78 eV. That polarisation has no plasmon up to 24 eV.", "For light polarised in the direction in which the crystal conducts best, the ε₂ of the transitions between bands is already over 1 at 0.3 eV, the lowest energy that is looked at, so no onset is given.", "At 633 nm, depending on the polarisation, the reflectance runs from 63 to 66%, a contrast of 3 points.", "The absorption of a small sphere of it in water has no strong, clear peak between 0.5 and 5 eV, but rises to 74 μm² per μm³ by 5 eV. The sphere's plasmon needs ε₁ near −3.5 and a small ε₂.", "From 4.71 eV to 5.59 eV, ε₁ is negative for one polarisation and positive for another, and that is the widest of several such stretches. But to count as hyperbolic it has to be larger in size than ε₂ in both, and no such range is 0.05 eV wide. Within that stretch it comes nearest at 5.00 eV, where ε is −1.6 + 5.6i at 41° from c and 1.0 + 5.3i along b.", "The remaining notes are on the crystal's structure and ground state.", "The crystal lies 27 meV per atom above another structure of this formula, one from the Materials Project in space group Pnma."]}, "run_times": {"this_property": ["r²SCAN single point with independent-particle optics (6 atoms, 700 k-points, 350-point k-mesh for the optics, 97 bands, k·p interpolation between the k-points): 2.3 min on 4 vCPUs (Intel Xeon)."]}}